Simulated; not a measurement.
{"material": "amorphous SiO₂/largely crystalline HfO₂ with an oxide layer of 75% Ta and 25% Sr", "family": "dipole layers between amorphous silica and largely crystalline hafnia", "design": {"dopant": "Ta", "codopant": "Sr", "share": 25}, "added_cations_1e14_per_cm2": {"Sr": 1.81, "Ta": 5.44}, "method": "Learned potentials made this structure. NEP89 quenched the two films, and PET-MAD relaxed them, and then, with every mass set to 25 u, melted the middle of the stack at 5000 K, held it at 3200 K for 4.5 ps, cooled it to 1400 K in 9 ps and then to 100 K, and relaxed it. r²SCAN at 500 eV (PAW, Γ point, dipole correction) then relaxed it for up to 12 steps, towards 0.12 eV/Å. Atoms tagged 0 stayed where the potentials put them, and those tagged 2 moved as one body. The undoped stacks' and crystalline oxides' values were calculated beforehand in the DFT code, with the same PAW files. A threshold shift is the vacuum step of a blank, which is the same stack with a layer of HfO₂, less this stack's.", "check_against_measurements": "This method missed its check: for six elements, differences between mean shifts were 0.32 V off, where 0.25 was allowed and predicting no change gives 0.44. That supports a large change's direction, and not its size. The other quantities are unchecked. Measured with Sr alone, in other stacks: the most negative of five caps of unknown dose (Kirsch et al., Applied Physics Letters, 2008), whose shifts were 0.25 to 0.6 V in size (Sivasubramani et al., VLSI Symposium 2007).", "limits": "There is no silicon channel, gate metal or fixed charge, and the layer was put at the interface by hand. The potentials have no explicit long-range electrostatics. PET-MAD's energies favour large dipoles more than r²SCAN's do, so it probably exaggerates differences between layers. The slab's free faces can set its gap. The melt's height is fixed by an assumed volume for each oxide, which the added thickness mostly repeats.", "note": "This is one small glass. Its step scatters from glass to glass by 0.6 to 1.2 V, depending on the layer, so only the mean of many is a prediction. A state's shares are as the DFT code divides it among the atoms, and another division would give other shares.", "zero_of_the_shifts": "The blank only adds HfO₂ to HfO₂, which should shift nothing, yet its vacuum step lies 0.26 ± 0.05 V from that of the stack with no layer, for an unknown cause. So the zero of these shifts is unsure by about that much, and those from the blank were mostly more negative than the measured ones.", "threshold_shift_of_all_cells_V": {"mean": -0.465, "standard_error": 0.065, "cells": 127, "mean_from_the_stack_with_no_layer": -0.205}, "r2SCAN": {"vacuum_step_hafnia_less_silica_eV": -0.356, "slab_gap_eV": 3.643, "highest_filled_state_shares": {"O": 0.95, "Si": 0.0, "Hf": 0.05, "Ta": 0.0, "Sr": 0.0}, "lowest_empty_state_shares": {"O": 0.35, "Si": 0.0, "Hf": 0.04, "Ta": 0.6, "Sr": 0.01}, "threshold_shift_V": -0.619, "largest_force_left_eV_per_angstrom": 0.072, "dopants": {"Sr": {"effective_coordination_number": 5.21, "oxygen_bond_angstrom": 2.521, "share_of_its_oxygens_on_Si": 0.09, "share_of_its_oxygens_on_Hf": 0.64}, "Ta": {"effective_coordination_number": 5.11, "oxygen_bond_angstrom": 1.948, "share_of_its_oxygens_on_Si": 0.15, "share_of_its_oxygens_on_Hf": 0.7}}, "Si_O_Si_bridges": 46, "oxygens_on_one_Si": 4, "O_O_bonds": 0}, "structure_from_the_learned_potentials": {"cell_angstrom": [10.5, 10.5, 30.0], "elements": "O O O O O O Si O Si Si Si O O O O O Si Si Si O O O O O O Si Si Si O O O Si O O O O Si O O O O Si O O O O Si Si O O Si Si O O Si O O O O O Si Si Si Si O O O Si O O O Si O O Hf O O Hf O Hf O O O Hf O Hf O O O O Hf O Hf Hf Hf Hf O O O O O O Hf O O O Hf O Hf O O O O Hf O O Hf Hf O O O Hf O O Hf O Hf O O O Hf Hf O O O Hf Hf O O O O Hf O O O O Ta O O O O O O Ta O O O O Ta O O O Sr O Ta O Ta Sr Ta", "tags": "1011100110110100010100100110001000010111100100001000111100111110010101012111221222212211122121112112112221111211222212122112211221112212211122211111111111111111111111111", "positions_angstrom": [[7.878, 2.421, 10.245], [5.072, 6.774, 6.629], [5.883, 5.89, 9.969], [7.896, 4.48, 11.796], [0.997, 8.31, 12.159], [7.881, 7.636, 6.292], [1.552, 8.604, 6.635], [6.75, 8.362, 11.062], [4.353, 5.372, 9.853], [4.148, 9.952, 6.467], [7.812, 0.803, 13.725], [1.937, 6.02, 12.757], [2.979, 3.093, 6.536], [5.884, 2.757, 12.053], [3.766, 5.393, 8.359], [9.77, 1.144, 8.724], [4.413, 2.364, 6.768], [7.704, 9.664, 11.268], [8.202, 1.289, 9.128], [3.603, 6.362, 10.886], [1.189, 4.68, 8.118], [5.832, 3.13, 6.46], [1.24, 0.455, 12.041], [2.469, 7.542, 7.499], [9.342, 5.638, 5.571], [0.86, 6.74, 11.762], [2.867, 0.716, 11.963], [9.357, 4.074, 6.018], [6.7, 7.83, 8.484], [0.802, 9.751, 7.498], [1.008, 6.58, 10.138], [0.252, 5.694, 8.979], [4.373, 0.968, 5.92], [9.897, 6.681, 7.979], [2.63, 5.498, 6.036], [8.314, 6.622, 10.246], [3.447, 0.871, 8.921], [8.228, 2.179, 12.958], [0.64, 9.694, 9.933], [3.719, 2.417, 16.094], [9.941, 6.076, 12.195], [7.42, 2.819, 6.74], [1.883, 1.278, 8.738], [4.177, 3.868, 10.435], [0.444, 3.66, 5.93], [4.423, 2.023, 8.356], [1.805, 4.212, 6.662], [0.62, 0.262, 8.737], [7.094, 10.421, 12.555], [3.784, 10.035, 8.06], [9.432, 7.019, 6.439], [6.34, 7.835, 6.906], [3.468, 10.116, 12.981], [9.857, 4.68, 9.916], [6.852, 7.186, 9.936], [4.218, 4.666, 12.91], [8.34, 2.939, 5.332], [7.462, 1.465, 7.673], [4.291, 7.274, 13.25], [3.578, 0.523, 10.504], [4.384, 3.341, 11.962], [8.975, 5.41, 11.064], [3.542, 6.095, 12.485], [3.541, 6.37, 7.084], [8.438, 3.956, 7.416], [7.664, 10.426, 9.833], [2.795, 9.296, 5.762], [7.463, 2.926, 11.737], [5.598, 9.187, 6.342], [9.203, 0.224, 14.389], [0.24, 7.899, 5.895], [0.382, 9.659, 11.509], [7.824, 3.107, 22.65], [5.88, 9.945, 20.171], [2.261, 6.776, 20.475], [5.638, 1.072, 17.52], [7.823, 10.108, 22.651], [3.985, 1.353, 23.147], [9.643, 1.449, 17.111], [1.32, 6.602, 24.242], [7.868, 1.355, 24.608], [10.352, 6.604, 22.849], [10.351, 3.104, 22.851], [7.601, 3.229, 20.542], [2.615, 4.853, 24.619], [1.32, 3.102, 24.243], [8.718, 8.332, 21.127], [8.696, 3.521, 18.823], [9.07, 1.399, 20.868], [7.867, 4.854, 24.606], [6.574, 3.102, 24.237], [1.184, 1.306, 20.741], [9.237, 4.853, 23.135], [2.311, 3.03, 20.514], [5.095, 5.247, 19.55], [2.236, 10.049, 20.447], [0.174, 1.352, 24.663], [1.224, 4.867, 20.795], [5.466, 8.607, 17.312], [5.428, 1.352, 24.668], [3.636, 8.48, 20.994], [10.122, 4.866, 17.194], [1.32, 10.102, 24.243], [0.173, 4.854, 24.665], [2.574, 6.606, 22.661], [3.728, 4.632, 20.893], [8.125, 4.829, 17.29], [6.551, 4.81, 20.98], [5.068, 1.232, 19.612], [10.35, 10.102, 22.852], [9.165, 10.056, 18.973], [4.353, 4.821, 17.512], [5.098, 10.102, 22.855], [6.574, 6.601, 24.236], [2.615, 1.356, 24.62], [5.427, 8.351, 24.668], [2.865, 0.816, 17.177], [9.238, 1.353, 23.135], [3.71, 1.408, 21.05], [2.572, 3.107, 22.66], [7.825, 6.606, 22.65], [4.995, 8.417, 19.273], [7.892, 9.65, 16.635], [2.615, 8.355, 24.617], [3.987, 8.352, 23.146], [9.242, 6.634, 18.915], [7.748, 6.612, 20.493], [5.427, 4.852, 24.668], [7.866, 8.354, 24.605], [1.31, 0.275, 18.437], [10.247, 1.341, 19.141], [7.863, 10.094, 20.537], [0.173, 8.351, 24.665], [5.098, 3.102, 22.855], [4.035, 10.271, 15.803], [6.574, 10.101, 24.237], [9.238, 8.352, 23.135], [1.253, 6.183, 18.739], [3.677, 10.136, 18.856], [5.823, 3.19, 19.049], [5.099, 6.602, 22.854], [3.985, 4.852, 23.147], [2.572, 10.108, 22.661], [0.814, 3.164, 19.022], [6.654, 1.52, 20.784], [6.724, 0.899, 14.911], [8.662, 8.169, 17.767], [3.278, 2.236, 12.387], [6.842, 5.675, 18.515], [5.779, 7.007, 20.457], [5.785, 8.77, 14.763], [2.98, 7.789, 15.447], [3.432, 2.326, 18.645], [6.061, 10.121, 16.244], [10.315, 8.724, 16.775], [9.278, 9.541, 11.702], [3.726, 6.791, 19.041], [1.373, 0.458, 15.755], [10.105, 0.045, 16.06], [9.122, 4.93, 20.886], [1.162, 8.417, 20.382], [8.08, 6.835, 16.52], [1.127, 6.618, 16.419], [7.305, 8.328, 19.065], [5.053, 3.15, 17.138], [6.611, 3.908, 16.258], [10.458, 4.903, 19.267], [5.488, 6.527, 16.04], [3.946, 8.886, 14.348]]}, "structure_after_r2SCAN": {"cell_angstrom": [10.5, 10.5, 30.0], "elements": "O O O O O O Si O Si Si Si O O O O O Si Si Si O O O O O O Si Si Si O O O Si O O O O Si O O O O Si O O O O Si Si O O Si Si O O Si O O O O O Si Si Si Si O O O Si O O O Si O O Hf O O Hf O Hf O O O Hf O Hf O O O O Hf O Hf Hf Hf Hf O O O O O O Hf O O O Hf O Hf O O O O Hf O O Hf Hf O O O Hf O O Hf O Hf O O O Hf Hf O O O Hf Hf O O O O Hf O O O O Ta O O O O O O Ta O O O O Ta O O O Sr O Ta O Ta Sr Ta", "tags": "1011100110110100010100100110001000010111100100001000111100111110010101012111221222212211122121112112112221111211222212122112211221112212211122211111111111111111111111111", "positions_angstrom": [[7.873, 2.444, 10.216], [5.072, 6.774, 6.629], [5.906, 5.881, 9.948], [7.883, 4.512, 11.774], [1.002, 8.329, 12.14], [7.881, 7.636, 6.292], [1.552, 8.604, 6.635], [6.746, 8.376, 11.059], [4.359, 5.403, 9.856], [4.148, 9.952, 6.467], [7.814, 0.858, 13.718], [1.965, 6.043, 12.711], [2.979, 3.093, 6.536], [5.867, 2.787, 12.0], [3.766, 5.393, 8.359], [9.77, 1.144, 8.724], [4.413, 2.364, 6.768], [7.705, 9.676, 11.278], [8.202, 1.289, 9.128], [3.661, 6.441, 10.88], [1.189, 4.68, 8.118], [5.832, 3.13, 6.46], [1.223, 0.495, 12.004], [2.469, 7.542, 7.499], [9.342, 5.638, 5.571], [0.873, 6.759, 11.745], [2.853, 0.756, 11.954], [9.357, 4.074, 6.018], [6.7, 7.83, 8.484], [0.802, 9.751, 7.498], [1.025, 6.581, 10.12], [0.252, 5.694, 8.979], [4.373, 0.968, 5.92], [9.897, 6.681, 7.979], [2.63, 5.498, 6.036], [8.326, 6.652, 10.241], [3.447, 0.871, 8.921], [8.222, 2.219, 12.918], [0.631, 9.688, 9.924], [3.674, 2.538, 16.088], [9.953, 6.095, 12.174], [7.42, 2.819, 6.74], [1.883, 1.278, 8.738], [4.135, 3.907, 10.426], [0.444, 3.66, 5.93], [4.423, 2.023, 8.356], [1.805, 4.212, 6.662], [0.62, 0.262, 8.737], [7.108, 10.448, 12.556], [3.784, 10.035, 8.06], [9.432, 7.019, 6.439], [6.34, 7.835, 6.906], [3.444, 10.16, 12.965], [9.85, 4.69, 9.908], [6.855, 7.195, 9.942], [4.236, 4.714, 12.885], [8.34, 2.939, 5.332], [7.462, 1.465, 7.673], [4.299, 7.322, 13.286], [3.576, 0.541, 10.501], [4.368, 3.379, 11.949], [8.976, 5.431, 11.055], [3.576, 6.158, 12.483], [3.541, 6.37, 7.084], [8.438, 3.956, 7.416], [7.672, 10.433, 9.838], [2.795, 9.296, 5.762], [7.448, 2.958, 11.705], [5.598, 9.187, 6.342], [9.202, 0.292, 14.382], [0.24, 7.899, 5.895], [0.378, 9.681, 11.502], [7.779, 3.274, 22.651], [5.854, 10.094, 20.162], [2.241, 6.932, 20.489], [5.608, 1.206, 17.504], [7.778, 10.275, 22.651], [3.94, 1.521, 23.148], [9.628, 1.601, 17.084], [1.275, 6.77, 24.243], [7.823, 1.523, 24.608], [10.307, 6.772, 22.849], [10.306, 3.271, 22.851], [7.552, 3.375, 20.553], [2.57, 5.02, 24.619], [1.275, 3.27, 24.244], [8.677, 8.498, 21.123], [8.67, 3.642, 18.838], [9.028, 1.566, 20.86], [7.822, 5.022, 24.606], [6.53, 3.269, 24.238], [1.139, 1.465, 20.736], [9.192, 5.021, 23.135], [2.265, 3.183, 20.522], [5.06, 5.4, 19.543], [2.198, 10.211, 20.454], [0.129, 1.52, 24.664], [1.177, 5.013, 20.83], [5.457, 8.746, 17.305], [5.383, 1.519, 24.669], [3.61, 8.641, 20.984], [10.101, 5.02, 17.229], [1.276, 10.269, 24.244], [0.128, 5.021, 24.665], [2.529, 6.774, 22.662], [3.684, 4.806, 20.879], [8.107, 4.932, 17.291], [6.507, 4.962, 20.979], [5.032, 1.374, 19.611], [10.305, 10.27, 22.852], [9.121, 10.223, 18.955], [4.312, 4.977, 17.483], [5.053, 10.27, 22.856], [6.529, 6.769, 24.237], [2.57, 1.523, 24.62], [5.382, 8.519, 24.669], [2.83, 0.938, 17.166], [9.193, 1.52, 23.136], [3.672, 1.564, 21.042], [2.528, 3.275, 22.66], [7.78, 6.774, 22.65], [4.958, 8.567, 19.267], [7.882, 9.774, 16.629], [2.57, 8.522, 24.617], [3.942, 8.52, 23.146], [9.22, 6.783, 18.943], [7.709, 6.766, 20.502], [5.382, 5.02, 24.668], [7.822, 8.522, 24.605], [1.273, 0.44, 18.435], [10.197, 1.513, 19.129], [7.83, 10.254, 20.535], [0.128, 8.519, 24.666], [5.054, 3.27, 22.856], [4.02, 10.387, 15.783], [6.53, 10.269, 24.238], [9.193, 8.52, 23.135], [1.219, 6.345, 18.794], [3.644, 10.28, 18.842], [5.768, 3.334, 19.045], [5.054, 6.769, 22.854], [3.94, 5.02, 23.147], [2.528, 10.276, 22.661], [0.79, 3.327, 19.027], [6.603, 1.671, 20.794], [6.715, 1.01, 14.883], [8.642, 8.282, 17.775], [3.257, 2.279, 12.368], [6.827, 5.795, 18.512], [5.738, 7.152, 20.444], [5.791, 8.893, 14.76], [3.032, 7.864, 15.487], [3.398, 2.462, 18.621], [6.053, 10.259, 16.251], [10.298, 8.826, 16.792], [9.28, 9.546, 11.701], [3.693, 6.945, 19.02], [1.34, 0.545, 15.752], [10.072, 0.151, 16.087], [9.079, 5.08, 20.889], [1.135, 8.577, 20.418], [8.057, 6.948, 16.532], [1.206, 6.694, 16.49], [7.276, 8.459, 19.06], [4.994, 3.29, 17.144], [6.569, 4.033, 16.266], [10.418, 5.055, 19.3], [5.51, 6.645, 16.04], [3.955, 8.981, 14.374]]}, "run_times": ["melt and quench of 2 cells with the learned potential PET-MAD, 64 runs (169 atoms): 2,132 to 3,980 s each on 4 vCPUs (AMD EPYC, Intel Xeon).", "r²SCAN relaxation, 128 runs (169 atoms): 130 to 752 s each on 16 vCPUs (AMD EPYC, Intel Xeon).", "HSE06 single point, 4 runs (169 atoms): 419 to 652 s each on 16 vCPUs (AMD EPYC)."]}